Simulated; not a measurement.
{"formula": "Be2Si2AsP3", "space_group": "C2", "property": "point defect", "of": {"defect": "interstitial H"}, "method": {"name": "r²SCAN supercell at one k-point, searched from several starting structures in PBEsol, corrected for its size, and set against HSE06's band edges", "program": "VASP 6.6.1, with our DFT code for the band edges and the permittivity, and pydefect 0.10.1 for the correction", "known_error": "Hydrogen's levels were 0.07 eV from measured ones on average in eight semiconductors; formation energies were 0.5 eV off for Schottky and Frenkel pairs, nearly all in halides, and a like calculation of neutral oxygen vacancies was 0.8 eV off."}, "notes": ["Charges from +1 to −1 were calculated, in a supercell of 48 atoms whose images lie 9.7 Å apart. There, at one mean-value k-point, away from Γ, VASP relaxed 13 defect structures with PBEsol, and then, with r²SCAN, the best at each charge that the defect held. A relaxation stops, often at its first step in the second functional, once it is predicted to gain under 4 meV more in the first or 8 meV in the second, and that gain is counted. One that runs out of steps may have up to 50 meV left. The size correction (after Kumagai and Oba) uses a static permittivity of 9.9 to 10.3 by axis.", "H₂ is taken as no richer than at 1000 K and 1 bar, and all else is at 0 K.", "Only its likeliest places were calculated, so a lower one may have been missed. Only the nearest neighbours are listed, so longer bonds may be left out.", "The remaining notes are on the crystal's structure and ground state.", "The gap in r²SCAN is typically 20 to 30% too narrow, by our tests."], "values": {"host_band_gap_eV": 1.68, "stable_charges": [1, -1], "transition_levels": [{"charges": "+1/-1", "above_valence_band_eV": 1.16, "below_conduction_band_eV": 0.52}], "formation_energy_with_fermi_level_at_valence_band_top_eV": {"+1": 1.01, "-1": 3.34}, "formation_energy_with_fermi_level_in_mid_gap_eV": 1.85, "growth_for_these_energies": {"favours_the_defect": "most", "chemical_potentials_from_elements_at_0_K_eV": {"H": -0.71}, "in_equilibrium_with": ["H₂ gas at 1000 K and 1 bar"]}}, "structure": {"cell": {"a": 11.519, "b": 5.168, "c": 5.174, "beta": 116.53}, "sites": [["Be", "4c", 0.128, 0, 0.8702], ["Si", "4c", 0.1268, 0.4867, 0.3824], ["As", "2a", 0, 0.761, 0], ["P", "2b", 0, 0.2283, 0.5], ["P", "4c", 0.25, 0.2424, 0.2379]], "relaxed_in": "r²SCAN", "starting_structure": "a calculated one from the Open Quantum Materials Database"}, "ground_state": {"method": "r²SCAN", "program": "our DFT code", "energy_above_hull_meV_per_atom": 4, "magnetic_order": "none"}, "notes_on_the_results": {"notes": ["Aligned by the mean electrostatic potential, HSE06's valence-band top lies 0.31 eV below r²SCAN's, and its conduction-band bottom 0.08 eV above r²SCAN's, whose gap is 1.29 eV with the supercell's settings. Unless it is said below, a deep level stays put while those edges move, so its depth changes by that edge's shift.", "The level (+1/−1) takes more than one electron at once (negative U), and there the charge 0 lies 0.47 eV higher by a hydrogen-like estimate.", "At a charge of +1, it has 1 P at 1.41 Å and 1 Be at 1.66 Å. At a charge of −1, it has 1 Si at 1.56 Å."]}, "run_times": {"this_property": ["Our DFT code, r²SCAN single point (8 atoms, 75 k-points): 9 s on 4 vCPUs (AMD EPYC).", "Our DFT code, HSE06 single point with band energies (8 atoms, 128 k-points, bands at 1 k-point): 62 s on 16 vCPUs (AMD EPYC).", "Our DFT code, r²SCAN single point with band energies (8 atoms, 128 k-points, bands at 4 k-points): 11 s on 4 vCPUs (AMD EPYC).", "Our DFT code, r²SCAN DFPT Γ-point phonons, permittivity and Born charges with their ground state (8 atoms, 144 k-points, 9×9×9 k-mesh for the density and further k-points of its own for the field's response): 47 s on 16 vCPUs (AMD EPYC).", "pydefect, finite-size charge corrections, 13 runs: 2 s each on 4 vCPUs (AMD EPYC), summing to 26 s.", "Its runs, timed or not, include those on the perfect crystal, and any on an element, but not those behind its hull of competing phases."]}}